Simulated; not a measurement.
{"what": "The least recoil energy that knocks Si off a surface, as in sputtering and in the ion step of plasma atomic layer etching", "surface": "bare Si(100), with buckled dimers (p(2×2)), then modified (added HF: 8 in the cell, or 6.8 per nm²)", "kick": "It's given to the Si atom, and not to the ligands that hang on it, along the outward normal.", "series": "Other records change the material, its ending, the modifier, its coverage, the kicked atoms or the angle.", "method": "Born–Oppenheimer molecular dynamics in plane-wave PAW DFT, with r²SCAN in VASP, a cutoff of 400 eV and no dipole correction. It has a shifted 2×2 mesh, Gaussian smearing of 0.08 eV, whose free energy it follows, and the PAW files F, H and Si.", "search": "The kicked atoms are given one common velocity, and the rest start still, at 0 K. Velocity Verlet moves them on VASP's forces, with no thermostat and a time step that keeps each move under about 0.1 Å. As bonds stretch, the electrons are solved again from spin-polarised starts, and a lower state is taken. A trial near the threshold then goes back to about where that state became the lower. The energy that it still gains is added to the outward motion of the kicked atoms and their ligands. A trial ends once the leading atom has turned back, or has come clear, with whatever it carries, by 2.5 Å more than the covalent radii's sum and at least 4 Å, or by 0.8 Å less once it's over the whole slab and pulled by under 0.2 eV/Å. One that does neither in 1.6 ps or 700 steps, or that nears the slab's next image, counts as not leaving. One that is clear counts as leaving if it has energy to spare. That is its kinetic energy along the normal, less the binding that remains and the numerical drift of the total energy, of which a hot molecule, or one with atoms that weren't kicked, is charged only its rise's share. The binding comes from the slab and the fragment calculated apart, each neutral and as it stands. Kicks are tried until one that takes it off and one that doesn't lie within 6%. That assumes that a stronger kick never does less, which can fail where the atom runs into others or can take them with it.", "limits": "This is one site and one direction, and counts only the first flight. What leaves is taken to be neutral, and the electrons stay in their lowest state that was found. Their total spin is free to change, which a real flight may be too quick for, and would then cost more. There are no vibrations, which would spread the threshold, and no spin–orbit coupling, which would lower it for a heavy open-shell atom. It isn't the ion energy at which sputtering begins, since an ion passes on only part of its energy, and that has to be turned outwards.", "check_against_measurements": "Three thresholds in r²SCAN were checked against electron-beam damage. A threshold's largest part is the energy to free an atom, which was checked by 24 elements' cohesive energies, without zero-point or spin–orbit terms. In r²SCAN those are a mean of 0.36 eV (6%) off, and the differences between elements 0.51 eV (25%), of which 94% have the right sign. The three thresholds meet the marks that were set beforehand, but those differences miss theirs, of 20%, so a comparison between elemental solids is rough. Si's own cohesive energy is 4.67 eV, 0.2% over its sublimation enthalpy at 298 K (CODATA, 1989). Its bonds to other elements weren't checked.", "slab": "F₈H₂₄Si₅₆, over 118 Å². The slab was cut from the bulk crystal, with 7 atomic layers and an H-capped back. The lowest 2 layers and their H are held. Of the surface before its modification: The p(2×2) buckling stands in for the real face's closely related c(4×2). The modified layer is the lowest, in r²SCAN+rVV10 in our DFT code, of those that learned potentials proposed after 16,973 trial structures. A plasma leaves a layer that is less ordered, and often thicker. Its lattice is r²SCAN+rVV10's, from our DFT code. Its free atoms were relaxed in r²SCAN in VASP, to a largest force of 0.04 eV/Å.", "threshold_in_r²SCAN": {"no_threshold": "The search was stopped unfinished, for want of computing time. A kick of 7.236 eV took the Si off, as SiF₃. One of 6.368 eV didn't."}, "the_kicked_atoms": {"about": "In r²SCAN, before the kick. Bonds are judged by distance, up to 1.25 times the covalent radii's sum, but none is counted between a compound's cations, and only one for an H on a non-metal. Bader's charges scatter by about 0.1 e between like atoms, and divide a bond between the host's own atoms unreliably.", "kicked_mass_Da": 28.1, "depth_of_the_Si_under_the_highest_atom_Å": 1.17, "bonds_to_the_rest_Å": {"Si–F": [1.58, 1.59, 1.59], "Si–Si": [2.31]}, "in_the_way": "Going straight, a kicked Si would pass 1.34 Å from F 87. They're 1.58 Å apart at rest, and their covalent radii sum to 1.68. That atom is carried off too.", "Bader_charges_e": {"the_kicked_Si": 2.13, "mean_of_the_atoms_that_hold_it": {"F": -0.83, "Si": 0.15}}, "the_slab's_gap_on_these_k_points_eV": 1.91}, "frozen_removal_energy": {"about": "The energy to take the kicked atoms far away with every atom frozen, theirs and the slab's, as single points on the r²SCAN structure. The slab and the free atoms are each neutral, and each the lowest that a few starting spins led to. The other methods start from r²SCAN's electronic states, and only rVV10 has long-range dispersion. Nothing relaxes, so it's more than a desorption energy.", "eV": {"r²SCAN": 18.09, "r²SCAN+rVV10": 18.2, "PBEsol": 18.04, "RPBE": 16.44, "HSE06": 18.23}, "the_methods": "agree that it costs energy", "spread_eV": 1.8, "spread_%_of_r²SCAN's": 9.9, "moments_in_r²SCAN_μB": {"free Si": 2, "the slab that is left": 2.0}}, "trials_in_r²SCAN": [{"kick_eV": 4.342, "outcome": "the Si turned back", "after_fs": 159, "steps_calculated": 106, "highest_rise_of_its_centre_with_any_ligands_still_near_it_Å": 1.03, "drift_of_the_total_energy_%_of_the_kick": 5.4}, {"kick_eV": 5.605, "outcome": "the Si turned back", "after_fs": 259, "steps_calculated": 177, "highest_rise_of_its_centre_with_any_ligands_still_near_it_Å": 1.28, "gained_by_changes_of_spin_state_eV": 0.02, "drift_of_the_total_energy_%_of_the_kick": 2.6}, {"kick_eV": 6.368, "outcome": "the Si turned back", "after_fs": 151, "steps_calculated": 109, "highest_rise_of_its_centre_with_any_ligands_still_near_it_Å": 1.52, "gained_by_changes_of_spin_state_eV": 0.03, "drift_of_the_total_energy_%_of_the_kick": 3.3}, {"kick_eV": 7.236, "outcome": "SiF₃ leaves", "after_fs": 146, "steps_calculated": 106, "highest_rise_of_its_centre_with_any_ligands_still_near_it_Å": 2.89, "kinetic_energy_along_the_normal_eV": 1.51, "binding_that_remains_eV": 0.01, "spare_eV": 1.51, "gained_by_changes_of_spin_state_eV": 0.03, "drift_of_the_total_energy_%_of_the_kick": -0.3}, {"kick_eV": 12.06, "outcome": "SiF₃ leaves", "after_fs": 129, "steps_calculated": 98, "highest_rise_of_its_centre_with_any_ligands_still_near_it_Å": 3.36, "kinetic_energy_along_the_normal_eV": 2.62, "binding_that_remains_eV": 0.02, "spare_eV": 2.59, "gained_by_changes_of_spin_state_eV": 0.12, "drift_of_the_total_energy_%_of_the_kick": 0.1}, {"kick_eV": 16.63, "outcome": "SiF₃ leaves", "after_fs": 108, "steps_calculated": 101, "highest_rise_of_its_centre_with_any_ligands_still_near_it_Å": 3.35, "kinetic_energy_along_the_normal_eV": 3.62, "binding_that_remains_eV": 0.27, "spare_eV": 3.39, "gained_by_changes_of_spin_state_eV": 0.15, "drift_of_the_total_energy_%_of_the_kick": -0.6}, {"kick_eV": 20.6, "outcome": "SiF₃ leaves", "after_fs": 59, "steps_calculated": 54, "highest_rise_of_its_centre_with_any_ligands_still_near_it_Å": 2.13, "kinetic_energy_along_the_normal_eV": 4.92, "binding_that_remains_eV": 0.5, "spare_eV": 4.41, "gained_by_changes_of_spin_state_eV": 0.12, "drift_of_the_total_energy_%_of_the_kick": 0.1}, {"kick_eV": 22.93, "outcome": "SiF₃ leaves", "after_fs": 68, "steps_calculated": 66, "highest_rise_of_its_centre_with_any_ligands_still_near_it_Å": 2.58, "kinetic_energy_along_the_normal_eV": 5.35, "binding_that_remains_eV": 0.3, "spare_eV": 5.03, "gained_by_changes_of_spin_state_eV": 0.13, "drift_of_the_total_energy_%_of_the_kick": 0.3}, {"kick_eV": 24.19, "outcome": "SiF₃ leaves, and is so stretched that it may come apart", "after_fs": 77, "steps_calculated": 73, "highest_rise_of_its_centre_with_any_ligands_still_near_it_Å": 2.95, "kinetic_energy_along_the_normal_eV": 5.54, "binding_that_remains_eV": 0.38, "spare_eV": 5.11, "gained_by_changes_of_spin_state_eV": 0.14, "drift_of_the_total_energy_%_of_the_kick": 0.5}, {"kick_eV": 25.62, "outcome": "Si leaves", "after_fs": 82, "steps_calculated": 78, "highest_rise_of_its_centre_with_any_ligands_still_near_it_Å": 6.03, "kinetic_energy_along_the_normal_eV": 3.59, "binding_that_remains_eV": 0.77, "spare_eV": 2.72, "gained_by_changes_of_spin_state_eV": 0.14, "drift_of_the_total_energy_%_of_the_kick": 0.4}], "the_slowest_flight_that_left": {"about": "In r²SCAN, after the kick of 7.236 eV. The rise, the kinetic energy and the pull are along the normal, for the centre of mass of the kicked atoms with any ligands that hung on them, less any that have broken away. Their moment is that within the PAW spheres, which hold only part of it.", "columns": ["fs", "rise_Å", "kinetic_energy_eV", "the_cell's_potential_energy_eV", "pull_back_eV_per_Å", "moment_μB"], "rows": [[23.27, 0.51, 1.85, 4.51, 0.42, 0.42], [48.77, 1.02, 1.77, 3.48, 0.01, 0.45], [74.27, 1.53, 1.7, 4.88, 0.35, 0.38], [99.77, 2.02, 1.6, 4.61, 0.18, 0.36], [126.77, 2.53, 1.53, 5.15, 0.12, 0.56]], "hardest_pull_eV_per_Å": 1.71, "at_a_rise_of_Å": 0.19, "as_SiF₃_comes_clear": {"angle_from_the_normal_deg": 3, "kinetic_energy_of_its_sideways_motion_eV": 0.0, "kinetic_energy_of_its_rotation_and_vibration_eV": 2.09, "kinetic_energy_of_the_slab_eV": 0.11, "largest_move_of_an_atom_of_the_slab_Å": 0.1}}, "tests_of_the_method": {"The frozen removal energy in r²SCAN on a Γ-centred 3×3 mesh": {"eV": 18.08, "difference_eV": 0.0, "difference_%": 0.0}}, "structure": {"about": "In Å, with atoms counted from 0.", "cell": [[10.872, 0.0, 0.0], [0.0, 10.872, 0.0], [0.0, 0.0, 26.2]], "symbols": ["Si", "Si", "Si", "Si", "Si", "Si", "Si", "Si", "Si", "Si", "Si", "Si", "Si", "Si", "Si", "Si", "H", "H", "H", "H", "H", "H", "H", "H", "H", "H", "H", "H", "H", "H", "H", "H", "Si", "Si", "Si", "Si", "Si", "Si", "Si", "Si", "Si", "Si", "Si", "Si", "Si", "Si", "Si", "Si", "Si", "Si", "Si", "Si", "H", "F", "Si", "Si", "Si", "Si", "Si", "Si", "Si", "Si", "Si", "Si", "Si", "Si", "Si", "Si", "Si", "Si", "Si", "Si", "Si", "Si", "H", "F", "H", "H", "H", "F", "F", "H", "F", "H", "H", "F", "F", "F"], "positions": [[5.436, 5.436, 2.928], [8.154, 8.154, 2.928], [5.436, 0.0, 2.928], [8.154, 2.718, 2.928], [0.0, 5.436, 2.928], [2.718, 8.154, 2.928], [0.0, 0.0, 2.928], [2.718, 2.718, 2.928], [9.513, 6.795, 4.287], [1.359, 9.513, 4.287], [9.513, 1.359, 4.287], [1.359, 4.077, 4.287], [4.077, 6.795, 4.287], [6.795, 9.513, 4.287], [4.077, 1.359, 4.287], [6.795, 4.077, 4.287], [4.622, 4.638, 2.007], [6.25, 6.233, 2.007], [7.356, 7.339, 2.007], [8.951, 8.968, 2.007], [4.644, 10.056, 2.0], [6.227, 0.815, 2.0], [7.338, 1.927, 2.0], [8.969, 3.509, 2.0], [0.791, 6.251, 2.0], [10.08, 4.62, 2.0], [3.533, 8.945, 2.0], [1.903, 7.362, 2.0], [0.814, 0.798, 2.007], [10.057, 10.074, 2.007], [1.92, 1.904, 2.007], [3.515, 3.532, 2.007], [8.15, 5.439, 5.641], [0.028, 8.123, 5.642], [8.133, 0.021, 5.641], [10.864, 2.726, 5.647], [1.357, 6.785, 7.087], [4.064, 9.517, 7.002], [1.353, 1.364, 6.996], [4.079, 4.071, 6.912], [-0.048, 5.41, 8.447], [2.738, 8.192, 8.425], [-0.034, -0.042, 8.286], [2.753, 2.753, 8.292], [4.166, 6.806, 9.69], [6.788, 9.423, 9.689], [4.011, 1.369, 9.714], [6.761, 4.159, 9.732], [-0.079, 2.698, 13.09], [5.939, 7.656, 10.931], [2.222, 0.47, 10.951], [5.387, 2.751, 11.006], [3.363, 6.022, 10.648], [-1.246, 3.777, 13.108], [13.583, 0.007, 5.641], [5.464, 2.689, 5.642], [13.567, -5.416, 5.643], [16.3, -2.712, 5.642], [6.802, 1.36, 7.084], [9.505, 4.086, 7.015], [6.792, -4.073, 6.988], [9.514, -1.365, 6.909], [5.401, -0.032, 8.415], [8.18, 2.761, 8.439], [5.401, -5.468, 8.28], [8.19, -2.688, 8.285], [9.605, 1.36, 9.702], [12.224, 3.985, 9.715], [9.45, -4.026, 9.743], [12.179, -1.319, 9.727], [5.156, -2.436, 12.977], [11.407, 2.175, 10.926], [7.642, -4.911, 10.978], [10.805, -2.656, 11.078], [12.994, 4.793, 10.682], [3.604, -2.748, 13.117], [7.98, -5.26, 12.379], [8.795, 0.587, 10.666], [9.941, -1.773, 11.907], [5.29, -0.857, 13.093], [6.323, 1.855, 11.951], [2.582, 0.12, 12.35], [5.866, -3.042, 14.256], [7.558, 10.233, 10.654], [11.639, -3.493, 11.979], [4.464, 3.624, 11.988], [-0.607, 1.43, 13.884], [1.11, 3.31, 13.939]], "held_atoms": [0, 1, 2, 3, 4, 5, 6, 7, 8, 9, 10, 11, 12, 13, 14, 15, 16, 17, 18, 19, 20, 21, 22, 23, 24, 25, 26, 27, 28, 29, 30, 31], "kicked_atoms": [48], "direction_of_the_kick": [0, 0, 1], "moves_of_over_0.2_Å_by_the_end_of_the_trial_at_7.236_eV": {"Si 48": [-0.21, 0.13, 3.6], "F 53": [0.28, -0.18, 2.18], "F 86": [0.19, -0.12, 2.69], "F 87": [0.12, -0.15, 2.74]}}, "run_times": ["r²SCAN relaxation in VASP (88 atoms): 670 s on 32 vCPUs (AMD EPYC).", "single point in VASP (r²SCAN), 11 runs (84 to 88 atoms): 113 to 2,296 s each on 32 vCPUs (AMD EPYC, Intel Xeon).", "single points of a free atom or molecule in VASP, in several spin states (r²SCAN), 7 runs (1 to 4 atoms): 33 to 243 s each on 16 vCPUs (AMD EPYC).", "a leg of a r²SCAN trajectory in VASP, 37 runs (88 atoms): 418 to 7,848 s each on 32 vCPUs (AMD EPYC, Intel Xeon).", "single points in VASP (r²SCAN, r²SCAN+rVV10, PBEsol, RPBE), 2 runs (87 to 88 atoms): 151 to 943 s each on 32 vCPUs (AMD EPYC, Intel Xeon).", "single points of a free atom or molecule in VASP, in several spin states (r²SCAN, r²SCAN+rVV10, PBEsol, RPBE) (1 atoms): 51 s on 16 vCPUs (AMD EPYC).", "r²SCAN single point in VASP, with Bader's charges by critic2 (88 atoms): 179 s on 32 vCPUs (AMD EPYC).", "single points in VASP (r²SCAN, HSE06), 2 runs (87 to 88 atoms): 988 to 2,029 s each on 32 vCPUs (AMD EPYC, Intel Xeon).", "single points of a free atom or molecule in VASP, in several spin states (r²SCAN, HSE06) (1 atoms): 46 s on 16 vCPUs (AMD EPYC)."]}